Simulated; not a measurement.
{"formula": "ZnGa6Al2", "space_group": "P-6m2", "property": "plasma frequency and Fermi velocity", "method": {"name": "r²SCAN", "program": "The DFT code and BoltzTraP2 26.3.1", "known_error": "In our tests on 28 metals, its plasma frequencies missed the measured ones by 13% in the median and were mostly too high, most of all in the magnets Fe and FeSn, at 1.7 and 2.6 times the measured."}, "notes": ["BoltzTraP2 interpolated the bands from 12870 irreducible k-points. The sums over the Fermi surface are at 300 K, without spin–orbit coupling. The plasma frequency is Drude's, unscreened. All electrons are taken to have one mean free path λ, which isn't calculated. Correlations that make electrons heavier are left out."], "values": {"plasma_frequency_eV": 10.59, "rms_fermi_velocity_1e5_m_per_s": 13.9, "resistivity_times_mean_free_path_1e-16_ohm_m2": 6.48, "lowest_plasma_frequency_eV": 10.56, "highest_plasma_frequency_eV": 10.66, "resistivity_times_mean_free_path_along_best_axis_1e-16_ohm_m2": 6.44, "resistivity_times_mean_free_path_along_worst_axis_1e-16_ohm_m2": 6.55}, "structure": {"cell": {"a": 2.865, "c": 21.673}, "sites": [["Zn", "1a", 0, 0, 0], ["Ga", "2g", 0, 0, 0.2238], ["Ga", "2g", 0, 0, 0.4392], ["Ga", "2h", "1/3", "2/3", 0.1073], ["Al", "2h", "1/3", "2/3", 0.3328]], "relaxed_in": "r²SCAN", "starting_structure": "a calculated one from the Alexandria database"}, "ground_state": {"method": "r²SCAN", "program": "dft", "energy_above_hull_meV_per_atom": 129, "magnetic_order": "none"}, "notes_on_the_results": {"notes": ["The plasma frequency is 10.56 eV in the ab plane and 10.66 along c, with a root mean square of 10.59. On their own k-mesh, these sums have 0.38 states per eV and atom at the Fermi level.", "The resistivity times λ is 6.44 × 10⁻¹⁶ Ω m² in the ab plane and 6.55 along c, with a harmonic mean of 6.48."]}, "run_times": {"this_property": ["r²SCAN single point with band energies, 2 runs (9 atoms, 392 k-points): 23 s (bands at 60 k-points) and 28 s (bands at 112 k-points) on 4 vCPUs (AMD EPYC).", "r²SCAN single point with band energies, 21 runs (9 atoms, 392 k-points): from 13 s (bands at 320 k-points) to 43 s (bands at 1,683 k-points) on 16 vCPUs (AMD EPYC), summing to 9.9 min.", "BoltzTraP2, band interpolation and Boltzmann transport, 5 runs (9 atoms, 11 bands): from 16 s (112 irreducible k-points) to 40 s (1,815 irreducible k-points) on 4 vCPUs (Intel Xeon), summing to 1.9 min.", "BoltzTraP2, band interpolation and Boltzmann transport, 2 runs (9 atoms, 11 bands): 2.8 min (5,047 irreducible k-points) and 22 min (12,870 irreducible k-points) on 32 vCPUs (AMD EPYC).", "Together these used 16 vCPU-hours."]}}